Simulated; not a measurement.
{"formula": "CrTa2Te2Se4", "space_group": "Pc", "property": "relaxed structure and formation energy", "method": {"name": "r²SCAN+rVV10", "program": "dft", "known_error": "On layered crystals in our tests, it missed measured formation enthalpies by 0.08 eV per atom and volumes by 1.9% on average. Its competing phases and elements may have used any of our builds. Put on one zero, their energies agreed within 0.13 meV per atom in nine of ten, but about one magnetic run in fifty ended in another state."}, "notes": ["A learned potential took the relaxation's first steps, and DFT finished it. No distortion of lower symmetry was looked for, except any that an order of spins or orbitals brings, so the crystal may be unstable against one.", "The values with spin–orbit coupling rest on a further run, with no atom moved and the spins started along c. All the others leave it out.", "The hull is built from a list of measured and predicted phases of these elements, in the same method. Most of those were relaxed by a learned potential and then loosely by DFT, which in a few left the potential's cell as it was.", "In our tests the cohesive energies of 22 transition metals missed by 0.4 eV per atom on average, and a compound carries its elements' errors in proportion.", "The states at the Fermi level are averaged over about 0.1 eV.", "A label such as Ta1 counts that element's sites, in the structure's order.", "Our list of phases has no other structure of this formula, so none was compared.", "Without a U, r²SCAN+rVV10 can turn an insulating sulfide or selenide with moments into a metal, as r²SCAN did GaV₄S₈ in our tests, though most such metals had no gap in HSE06 either.", "r²SCAN+rVV10 can give a metal moments that are too large, or that the real one lacks, and can choose the wrong order."], "caution": "Some of these results are doubtful; see the notes after them.", "values": {"formation_energy_eV_per_atom": -0.696, "energy_above_hull_meV_per_atom": 62, "cohesive_energy_eV_per_atom": 4.72, "band_gap_eV": 0.0, "states_at_fermi_level_per_eV_per_atom": 0.39, "unenhanced_sommerfeld_coefficient_mJ_per_K2_per_mol_of_atoms": 0.93, "density_g_per_cm3": 7.71, "volume_Å3_per_atom": 23.57, "magnetic_order": "ferrimagnetic", "kind_of_order_is_decided_in_this_method": false, "net_moment_μB_per_formula_unit": 0.02, "formation_energy_with_spin_orbit_eV_per_atom": -0.694, "band_gap_with_spin_orbit_eV": 0.0, "states_at_fermi_level_with_spin_orbit_per_eV_per_atom": 0.39, "dimensions_of_bonding": 2, "is_polar": true, "nearest_neighbours_Å": {"Ta–Se": 2.6, "Cr–Te": 2.68}, "neighbours": {"Cr": "6 Te at 2.68 to 2.71 Å [CrTe₆ trigonal prism]", "Ta1 and Ta2": "6 Se at 2.60 to 2.61 Å and 6 Ta at 3.47 to 3.49 Å [TaSe₆ trigonal prism]", "Te1 and Te2": "3 Cr at 2.68 to 2.71 Å", "Se1, Se2, Se3 and Se4": "3 Ta at 2.60 to 2.61 Å"}, "shortest_distances_of_other_pairs_Å": {"Cr–Cr": 3.46}, "lowest_mixture_of_other_formulas": [{"formula": "CrTa4Se8", "space_group": "P6_3/mmc", "share_of_atoms": 0.722, "formation_energy_eV_per_atom": -0.96, "structure_is_from": "the Materials Project"}, {"formula": "Cr5Te8", "space_group": "C2/m", "share_of_atoms": 0.144, "formation_energy_eV_per_atom": -0.442, "structure_is_from": "the Materials Project"}, {"formula": "Te", "share_of_atoms": 0.133}], "energy_above_that_mixture_meV_per_atom": 62}, "structure": {"cell": {"a": 20.341, "b": 3.49, "c": 6.006, "beta": 95.79}, "sites": [["Cr", "2a", 0, 0.2465, 0], ["Ta", "2a", 0.3388, 0.25, 0.4465], ["Ta", "2a", 0.6603, 0.25, 0.2214], ["Te", "2a", 0.0889, 0.2493, 0.3651], ["Te", "2a", 0.9112, 0.249, 0.3042], ["Se", "2a", 0.2569, 0.25, 0.0845], ["Se", "2a", 0.4207, 0.25, 0.1403], ["Se", "2a", 0.5785, 0.25, 0.5274], ["Se", "2a", 0.7423, 0.25, 0.5833]], "relaxed_in": "r²SCAN+rVV10", "before_relaxation": {"source": "a calculated one from the Alexandria database", "space_group": "P3m1", "cell": {"a": 3.475, "c": 22.018}, "sites": [["Cr", "1a", 0, 0, 0], ["Ta", "1a", 0, 0, 0.3536], ["Ta", "1b", "1/3", "2/3", 0.6751], ["Te", "1b", "1/3", "2/3", 0.0778], ["Te", "1b", "1/3", "2/3", 0.9221], ["Se", "1a", 0, 0, 0.5989], ["Se", "1a", 0, 0, 0.7513], ["Se", "1b", "1/3", "2/3", 0.2774], ["Se", "1b", "1/3", "2/3", 0.4298]]}}, "notes_on_the_results": {"notes": ["Another order lies about as low in the rougher runs, and the net moment is small, so the kind of order isn't decided.", "The crystal's structure is within 0.1 Å of space group R3m.", "The crystal's relaxation began in space group P3m1 with 9 atoms in the primitive cell, and didn't keep that symmetry.", "Through its 6 Te, Cr shares edges with 6 Cr. Through its 6 Se, each Ta shares edges with 6 Ta.", "The strongest bonds, judged by their lengths, form layers, and the shortest contact between those is Se–Se at 3.77 Å.", "The formation energy is relative to antiferromagnetic bcc Cr, bcc Ta, trigonal Te and trigonal Se.", "Its opposed Cr and Ta moments are equal, as in an antiferromagnet, and it counts as ferrimagnetic only because no symmetry relates their sites."]}, "run_times": {"relaxation_and_ground_state": ["The learned potential PET-OMat, first guess at the structure, which DFT may not use (9 atoms): 8 s on 4 vCPUs (AMD EPYC).", "r²SCAN+rVV10 single point, 9 runs (9 atoms): from 15 s (200 k-points, light settings) to 39 s (200 k-points, spin-polarised, light settings) on 4 vCPUs (AMD EPYC), summing to 4.1 min.", "r²SCAN+rVV10 single point, 27 runs (spin-polarised, light settings): from 11 s (18 atoms, 100 k-points) to 2.1 min (36 atoms, 72 k-points) on 16 vCPUs (AMD EPYC), summing to 20 min.", "r²SCAN+rVV10 relaxation, 11 runs (spin-polarised): from 16 s (9 atoms, 225 k-points, 2 steps) to 15 min (36 atoms, 48 k-points, 20 steps) on 16 vCPUs (AMD EPYC), summing to 41 min.", "r²SCAN+rVV10 single point with band energies (36 atoms, 112 k-points, bands at 120 k-points, spin-polarised): 6.8 min on 16 vCPUs (AMD EPYC).", "r²SCAN+rVV10 single point with density of states (36 atoms, 30 k-points, 240-point k-mesh for the density of states, spin-polarised): 2.9 min on 16 vCPUs (Intel Xeon).", "r²SCAN+rVV10+SOC single point with density of states (36 atoms, 30 k-points, 240-point k-mesh for the density of states): 14 min on 16 vCPUs (AMD EPYC).", "Together these used 23 vCPU-hours."]}}